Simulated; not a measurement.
{"formula": "ZnGa2Te4", "space_group": "I-42m", "property": "band gap under pressure", "method": {"name": "r²SCAN+rVV10, from cells of slightly less and more volume with the shape and atoms relaxed, at 0 K", "program": "dft", "known_error": "In our tests of r²SCAN on nine mostly stiff crystals without moments, the gap's dE/d ln V was on average 1.0 eV from the measured one and its dE/dP 7 meV per GPa, though a soft crystal's error per GPa can be many times that."}, "notes": ["The slopes leave out spin–orbit coupling, which can change them.", "The remaining notes are on the crystal's structure and ground state.", "Without spin–orbit coupling, a narrow gap in r²SCAN+rVV10 of a compound of Sb, Te, Hg or Tl can be too wide as well as too narrow.", "With spin–orbit coupling a gap in r²SCAN+rVV10 is usually too narrow, so it needn't be nearer the real one than the gap without."], "caution": "The crystal's structure or ground state is in some doubt; see the notes after the results.", "structure": {"cell": {"a": 5.905, "c": 12.02}, "sites": [["Zn", "2a", 0, 0, 0], ["Ga", "4d", 0, 0.5, 0.25], ["Te", "8i", 0.232, 0.232, 0.3836]], "relaxed_in": "r²SCAN+rVV10", "starting_structure": "a calculated one from the Alexandria database"}, "values": {"gap_slope_with_pressure_meV_per_GPa": null, "gap_slope_with_log_volume_eV": null, "least_direct_gap_slope_with_log_volume_eV": -1.32, "hydrostatic_bulk_modulus_GPa": 38.8}, "measured": ["Measured on ZnGa2Te4 (alloy, I-42m): bulk modulus 39.8 GPa (295 K, diamond-anvil X-ray diffraction to 12.1 GPa)."], "ground_state": {"method": "r²SCAN+rVV10", "program": "dft", "energy_above_hull_meV_per_atom": 7, "band_gap_eV": 0.88, "band_gap_with_spin_orbit_eV": 0.62, "magnetic_order": "none"}, "notes_on_the_results": {"notes": ["With 2% less and more volume (steps of 0.02 in ln V), and the shape and atoms relaxed, the pressure changes by +0.81 and −0.74 GPa, which is a bulk modulus of 38.8 GPa. Each 1% of volume changes a by 0.30% and c by 0.39%.", "The r²SCAN+rVV10 gap changes by −73 meV when squeezed and by +12 meV when stretched. Those make no single slope, as the bottom of the conduction bands moves to another k-point when stretched. The squeezed side alone gives a dE/d ln V of 3.66 eV and the stretched side 0.58, and neither counts as a result.", "The least direct gap changes by +24 meV when squeezed and by −29 meV when stretched, so its dE/d ln V is −1.32 eV and its dE/dP is 34.0 meV per GPa.", "The remaining notes are on the crystal's structure and ground state.", "The crystal lies 7 meV per atom above another structure of this formula, one from the Materials Project in space group I-4."]}, "run_times": {"this_property": ["r²SCAN+rVV10 relaxation in a fixed cell, 5 runs (7 atoms, 200 k-points): from 4 s (1 step) to 17 s (4 steps) on 16 vCPUs (AMD EPYC), summing to 46 s.", "r²SCAN+rVV10 single point with band energies, 3 runs (7 atoms, 147 k-points, bands at 37 k-points): 13 to 14 s each on 4 vCPUs (AMD EPYC), summing to 40 s.", "Together these used 15 vCPU-minutes."]}}